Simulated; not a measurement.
{"formula": "CrMn2Rh", "space_group": "P4/mmm", "property": "orbital make-up of the electronic states", "method": {"name": "r²SCAN, with Löwdin's projections of the states", "program": "our DFT code", "known_error": "In our tests on 61 crystals, our DFT code and VASP agreed within 0.05 eV on a centre and 1 point on a share nine times in ten, but another choice of orbitals often changes a share by 10 to 60% of itself, and typically moves a centre by 0.1 eV, or by 0.3 for an early metal's d and 0.7 for a metal's p."}, "notes": ["Our DFT code projects the states on free atoms' orbitals, made orthogonal by Löwdin's method, and our own script averages over energy, so counts and shares are approximate.", "A shell's centre is the mean energy of the middle 80% of its filled states, over all its element's atoms, and its marks are the means around their 10% and 90% points. Its count includes its share of the bonds, so a formally empty shell has one too.", "Energies are from the Fermi level, and states are counted down to −12 eV, or −17 for Cr 3d. A shell may have gaps between its marks, so its centre is a mean and needn't be a level. Weight in a distant band can pull a mark far out, and the centre too.", "Densities of states are of both spins, and are converged to about 5%, except beside narrow peaks and in dips. Those at the Fermi level are averaged over about 0.1 eV, so beside a steep edge they take in its tail.", "The rest of the states lies in shells that aren't named, such as most elements' outer s, or in no orbital, as between the atoms. Most metals' empty p shells aren't projected on, so their neighbours' counts and shares take in part of that weight.", "The remaining notes are on the crystal's structure and ground state.", "r²SCAN puts the magnetic metals Cr, Fe and Co too low in energy beside many of their compounds, so one that has been made can seem unstable, most of all where that element is among its competing phases.", "r²SCAN can give a metal moments that are too large, or that the real one lacks, and can choose the wrong order.", "r²SCAN's large moments on Mn made several metals' volumes over 5% too large in our tests."], "values": {"filled_shells": {"Cr 3d": {"electrons_per_atom": 5.0, "centre_eV": -2.66, "lower_mark_eV": -4.2, "upper_mark_eV": -1.3}, "Mn 3d": {"electrons_per_atom": 5.5, "centre_eV": -3.1, "lower_mark_eV": -4.7, "upper_mark_eV": -1.4}, "Rh 4d": {"electrons_per_atom": 8.5, "centre_eV": -2.85, "lower_mark_eV": -4.7, "upper_mark_eV": -1.3}}, "states_at_the_fermi_level_per_eV_per_atom": 0.29, "mean_states_per_eV_per_atom_in_ranges_from_the_fermi_level": {"−1.5 to 0 eV": 0.59, "−0.3 to 0 eV": 0.39, "0 to 0.3 eV": 0.25, "0 to 1.5 eV": 0.75}, "shares_at_the_fermi_level_percent": {"Cr 3d": 28, "Mn 3d": 20, "Rh 4d": 16, "the rest": 36}, "states_at_the_fermi_level_per_eV_per_atom_of_its_element": {"Cr 3d": 0.33, "Mn 3d": 0.12, "Rh 4d": 0.19}}, "structure": {"cell": {"a": 4.169, "c": 3.237}, "sites": [["Cr", "1a", 0, 0, 0], ["Mn", "2e", 0, 0.5, 0.5], ["Rh", "1c", 0.5, 0.5, 0]], "relaxed_in": "r²SCAN", "starting_structure": "a calculated one from the Alexandria database"}, "ground_state": {"method": "r²SCAN", "program": "our DFT code", "energy_above_hull_meV_per_atom": 7, "magnetic_order": "ferrimagnetic"}, "notes_on_the_results": {"notes": ["Within 1.5 eV of the Fermi level the density of states, per eV and atom and averaged over about 0.1 eV, is highest (1.57) at the lower end of that range. Within 1.5 eV of the Fermi level it is lowest (0.24) at +0.20 eV.", "The remaining notes are on the crystal's structure and ground state.", "The crystal lies 7 meV per atom above another structure of this formula, one built by analogy with a form of CrMn₂Co, in space group Fm-3m."]}, "run_times": {"this_property": ["Our DFT code, r²SCAN single point with density of states (4 atoms, 891 k-points, 5,120-point k-mesh for the density of states, spin-polarised): 53 s on 4 vCPUs (AMD EPYC)."]}}